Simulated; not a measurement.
{"formula": "CrSbTe", "space_group": "P2_13", "property": "refractive index and optical absorption", "method": {"name": "r²SCAN by independent particles, moved to HSE06's gap, without excitons, local fields, phonons or spin–orbit coupling", "program": "dft", "known_error": "We have no test on magnets, and in our tests on 54 other crystals with direct gaps over 1.2 eV, it missed the refractive index measured below the gap by 3% on average."}, "notes": ["In a magnet one shift for all transitions is crude, and those within an ion's own shell, which colour many such crystals, are missing. If p, d or f levels of Sb and Te form a band edge, spin–orbit coupling mixes them, which can brighten a weak or forbidden transition, though not one that parity forbids.", "HSE06 can open a false gap in a magnetic chalcogenide, pnictide or intermetallic compound of V, Cr, Fe, Co or Ni that is really a metal, or make a real gap far too wide: in one of our tests three times the measured one.", "The onsets share the error of HSE06's gap. In our tests on 44 magnetic insulators of 3d metals, HSE06 missed the measured gap, mostly an edge of absorption, by 0.7 eV on average, and was usually too wide.", "Coordinates of k are in the reciprocal axes of the conventional cell.", "The remaining notes are on the crystal's structure and ground state.", "r²SCAN can choose the wrong magnetic order, or give one to a crystal that really has none."], "caution": "Some of these results are doubtful; see the notes after them.", "structure": {"cell": {"a": 6.674}, "sites": [["Cr", "4a", 0.2494, 0.2494, 0.2494], ["Sb", "4a", 0.6262, 0.6262, 0.6262], ["Te", "4a", 0.8705, 0.8705, 0.8705]], "relaxed_in": "r²SCAN", "starting_structure": "a guess, made by putting other elements into a known structure and scaling its cell"}, "values": {"refractive_index_at_long_wavelengths": 4.19, "electronic_permittivity": 17.5, "refractive_index_at_589_nm": 4.96, "abbe_number": null, "onset_of_direct_absorption_at_1_per_μm_eV": 1.08, "onset_above_band_gap_eV": 0.32, "onset_of_direct_absorption_at_10_per_μm_eV": 1.53, "direct_absorption_at_589_nm_per_μm": 44, "efficiency_of_an_ideal_solar_cell_0.5_μm_thick_by_direct_absorption_percent": 20.0}, "ground_state": {"method": "r²SCAN", "program": "dft", "energy_above_hull_meV_per_atom": 39, "magnetic_order": "ferromagnetic"}, "notes_on_the_results": {"notes": ["Every transition is moved up by 0.15 eV, which makes the least direct gap 0.97 eV, as in HSE06. The band gap in HSE06 is 0.76 eV, and without a phonon or the flip of a spin nothing is absorbed between the two.", "The transition across r²SCAN's least direct gap, at a point near k = (0.22, 0, 0), is weak: its Kane energy 2|p|²/m is 0.21 eV, as a mean over polarisations. The first transition at that point whose mean Kane energy is 1 eV or more lies 1.46 eV higher.", "Up to 8 eV, the mean ε₂, smoothed, has peaks of 24 at 2.6 eV and 6.3 at 7.1 eV.", "Light of 589 nm lies above the direct gap, so the index there is the real part of a complex one, which we haven't tested and which can change fast with the wavelength. The index doesn't rise from 656 nm to 486, where it is 5.46 and 4.76, so it has no Abbe number.", "Sunlight (AM1.5G) offers 57.3 mA/cm² above the band gap of 0.76 eV, of which a film 500 nm thick on a mirror, with no reflection at its front, absorbs 46.2 by direct transitions. With only the radiative loss of a perfect absorber with that gap, a film's efficiency would be 20.0%.", "The remaining notes are on the crystal's structure and ground state.", "Without a U, the gap in r²SCAN of a compound with moments on an open d shell can be several times too narrow."]}, "run_times": {"this_property": ["HSE06 single point with band energies (12 atoms, 3×3×3 k-mesh, bands at 6 k-points, spin-polarised): 80 s on 16 vCPUs (AMD EPYC).", "PBEsol+U single point, 6 runs (12 atoms, 3×3×3 k-mesh, spin-polarised): 11 to 26 s each on 4 vCPUs (AMD EPYC), summing to 2.0 min.", "PBEsol+U search for the lowest filling of the orbitals (12 atoms, 3×3×3 k-mesh, spin-polarised, light settings): 3.6 min on 4 vCPUs (AMD EPYC).", "HSE06 single point with band energies (12 atoms, 3×3×3 k-mesh, bands at 6 k-points, spin-polarised): 3.5 min on 16 vCPUs (AMD EPYC).", "r²SCAN single point with independent-particle optics, 2 runs (12 atoms, 128 k-points, spin-polarised): 97 s (1 k-point for the optics, 39 empty bands) and 17 min (75 empty bands) on 4 vCPUs (AMD EPYC).", "Together these used 2.9 vCPU-hours."]}}